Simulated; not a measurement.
{"formula": "Ba2Sr6Ag", "space_group": "Fm-3m", "property": "Bader charges", "method": {"name": "r²SCAN, with Bader's analysis of the density", "program": "our DFT code", "known_error": "In our tests on over 100 crystals, our DFT code's and VASP's mean charges of an element differed by 0.01 e in the median, and by about 0.3 e at most, in perchlorates, where our DFT code's match a calculation with all the electrons."}, "notes": ["A Bader charge is not an oxidation state: in a salt it's usually smaller, and in an alloy it also counts how the atoms share the space.", "Our own script averages the atoms' charges, and gives any maximum of the density on a bond between two like atoms of a non-metal or metalloid to those atoms.", "The remaining notes are on the crystal's structure and ground state.", "r²SCAN can give a metal moments that are too large, or that the real one lacks, and can choose the wrong order."], "caution": "Some of these results are doubtful; see the notes after them.", "structure": {"cell": {"a": 12.576}, "sites": [["Ba", "8c", 0.25, 0.25, 0.25], ["Sr", "24e", 0.2527, 0, 0], ["Ag", "4a", 0, 0, 0]], "relaxed_in": "r²SCAN", "starting_structure": "a calculated one from the Alexandria database"}, "values": {"mean_charges_e": null}, "ground_state": {"method": "r²SCAN", "program": "our DFT code", "energy_above_hull_meV_per_atom": 13, "magnetic_order": "ferromagnetic"}, "notes_on_the_results": {"notes": ["A run for this analysis departs from the ground state's: a moment differs by 0.32 μB. So one of the two isn't converged, or they are in different states. For that reason its figures, which follow, don't count as the crystal's values.", "Bader charges, in e, as each element's mean: Ba +0.51, Sr +0.24 and Ag −2.46.", "The atoms' regions have mean volumes, in Å³, of: Ba 53.9, Sr 53.8 and Ag 66.7."]}, "run_times": {"this_property": ["Our DFT code, r²SCAN single point with Bader charges, 2 runs (9 atoms, 6×6×6 k-mesh, spin-polarised): 2.4 to 2.7 min each on 4 vCPUs (AMD EPYC)."]}}